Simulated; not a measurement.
{"formula": "YScAu6", "space_group": "Pmm2", "property": "electric field gradients and quadrupole couplings", "method": {"name": "r²SCAN", "program": "dft", "known_error": "These runs use's own PAW data, which differ from the ground state's."}, "notes": ["The gradients are for atoms at rest. Vzz is the tensor's principal value of largest size. A coupling is the size of eQVzz/h, for the isotope's tabulated quadrupole moment Q (Stone, IAEA, INDC(NDS)-0833, 2021). A site's number counts its element's sites in the structure's order.", "Spin–orbit coupling is left out, which can move the gradients at and beside Au. In our tests it moved some heavy elements' by next to nothing, and Bi's in Bi₂Se₃ by over half."], "caution": "Some of these results are doubtful; see the notes after them.", "values": {"sites": {"Y": {"Vzz_1e21_V_per_m2": -1.36, "asymmetry": 0.99}, "Sc": {"Vzz_1e21_V_per_m2": 0.71, "asymmetry": 0.6, "isotope": "45Sc", "quadrupole_coupling_size_MHz": 3.79, "highest_NQR_line_MHz": 0.781}, "Au1": {"Vzz_1e21_V_per_m2": 13.8, "asymmetry": 0.95, "Vzz_axis": "along b (towards a neighbouring Y)", "isotope": "197Au", "quadrupole_coupling_size_MHz": 182, "highest_NQR_line_MHz": 104}, "Au2": {"Vzz_1e21_V_per_m2": -7.66, "asymmetry": 0.42, "Vzz_axis": "along c", "isotope": "197Au", "quadrupole_coupling_size_MHz": 101, "highest_NQR_line_MHz": 52.1}, "Au3": {"Vzz_1e21_V_per_m2": 3.97, "asymmetry": 0.08, "Vzz_axis": "at 34° to its shortest bond (to Au)", "isotope": "197Au", "quadrupole_coupling_size_MHz": 52.5, "highest_NQR_line_MHz": 26.3}, "Au4": {"Vzz_1e21_V_per_m2": 2.71, "asymmetry": 0.75, "Vzz_axis": "towards a neighbouring Au", "isotope": "197Au", "quadrupole_coupling_size_MHz": 35.8, "highest_NQR_line_MHz": 19.5}}}, "structure": {"cell": {"a": 4.92, "b": 6.085, "c": 5.051}, "sites": [["Y", "1a", 0, 0, 0], ["Sc", "1d", 0.5, 0.5, 0.3133], ["Au", "1b", 0, 0.5, 0.0024], ["Au", "1c", 0.5, 0, 0.3328], ["Au", "2g", 0, 0.2637, 0.4958], ["Au", "2h", 0.5, 0.2559, 0.8218]], "relaxed_in": "r²SCAN", "starting_structure": "a calculated one from the Open Quantum Materials Database"}, "ground_state": {"method": "r²SCAN", "program": "dft", "energy_above_hull_meV_per_atom": 13, "magnetic_order": "none"}, "notes_on_the_results": {"notes": ["At Au4, a coarser mesh of k-points changes the gradient by 5%.", "By Löwdin's projections in the DFT code, Au1's d orbitals hold 9.68 electrons, and dxy + dx²−y² − (dxz + dyz)/2 − dz² is +0.01, with z along the axis of Vzz; Au2's d orbitals hold 9.68 electrons, and dxy + dx²−y² − (dxz + dyz)/2 − dz² is −0.01, with z along the axis of Vzz; Au3's d orbitals hold 9.68 electrons, and dxy + dx²−y² − (dxz + dyz)/2 − dz² is −0.01, with z along the axis of Vzz. These counts move charge from anions to cations, so they compare only between sites with like neighbours, and to about 0.03 electron. A positive imbalance makes Vzz more positive, but uneven p orbitals, which aren't counted, often outweigh it.", "The gradient at Au1, Au2, Au3 and Au4 is less sure than the known error says. Those of linear gold(I) were 11 to 38% too small, and those of square-planar gold(III) up to 1.9 mm/s off, most of all where the measured one is near zero.", "At Y and Sc, a coarser mesh of k-points may change the gradient by up to a quarter, or by 0.04 × 10²¹ V/m² where it is small.", "Where the asymmetry is near 1, Vzz's sign and axis say little."]}, "run_times": {"this_property": ["r²SCAN single point with electric field gradients (8 atoms, 2,592 k-points): 2.5 min on 4 vCPUs (Intel Xeon).", "r²SCAN single point with electric field gradients on a coarser k-mesh as a check (8 atoms, 1,260 k-points): 94 s on 4 vCPUs (Intel Xeon).", "r²SCAN single point (8 atoms, 588 k-points): 57 s on 4 vCPUs (AMD EPYC).", "Together these used 20 vCPU-minutes."]}}